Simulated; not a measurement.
{"formula": "Hf2Co2Al", "space_group": "Cmmm", "property": "electric field gradients and quadrupole couplings", "method": {"name": "r²SCAN", "program": "dft", "known_error": "In our tests on 74 crystals, none a known magnet or with a U, 83 quadrupole couplings lay typically 10% from the measured ones, but small ones can be far off, and in four salts with nearly degenerate d orbitals Fe's Mössbauer splittings were mostly 1.6 to 3 times too large."}, "notes": ["The gradients are for atoms at rest. Vzz is the tensor's principal value of largest size. A coupling is the size of eQVzz/h, for the isotope's tabulated quadrupole moment Q (Stone, IAEA, INDC(NDS)-0833, 2021).", "Spin–orbit coupling is left out, which can move the gradients at and beside Hf. In our tests it moved some heavy elements' by next to nothing, and Bi's in Bi₂Se₃ by over half.", "The gradients are those of the magnetic state, whose order, uneven filling of the orbitals or slight distortion can give a site a gradient or an asymmetry that the structure's symmetry forbids. Where it makes a site's atoms differ, the largest is given. An NQR line leaves out the hyperfine field of that order, which would split it.", "The remaining notes are on the crystal's structure and ground state.", "r²SCAN puts the magnetic metals Cr, Fe and Co too low in energy beside many of their compounds, so one that has been made can seem unstable, most of all where that element is among its competing phases.", "r²SCAN can give a metal moments that are too large, or that the real one lacks, and can choose the wrong order."], "caution": "Some of these results are doubtful; see the notes after them.", "values": {"sites": {"Hf": {"Vzz_1e21_V_per_m2": 9.94, "asymmetry": 0.65, "isotope": "177Hf", "quadrupole_coupling_size_MHz": 810, "highest_NQR_line_MHz": 166}, "Co": {"Vzz_1e21_V_per_m2": 6.98, "asymmetry": 0.43, "isotope": "59Co", "quadrupole_coupling_size_MHz": 70.8, "highest_NQR_line_MHz": 14.9}, "Al": {"Vzz_1e21_V_per_m2": -4.78, "asymmetry": 0.46, "Vzz_axis": "along b (towards a neighbouring Co)", "isotope": "27Al", "quadrupole_coupling_size_MHz": 17.0, "highest_NQR_line_MHz": 4.9}}}, "structure": {"cell": {"a": 4.021, "b": 12.888, "c": 3.121}, "sites": [["Hf", "4i", 0, 0.144, 0], ["Co", "4j", 0, 0.3147, 0.5], ["Al", "2c", 0.5, 0, 0.5]], "relaxed_in": "r²SCAN", "starting_structure": "a guess, made by putting other elements into a structure that a learned potential had relaxed, and scaling its cell"}, "ground_state": {"method": "r²SCAN", "program": "dft", "energy_above_hull_meV_per_atom": 153, "magnetic_order": "antiferromagnetic"}, "notes_on_the_results": {"notes": ["By Löwdin's projections, Al's p orbital along the axis of Vzz holds 0.95 electrons, and the two across it 0.77 each on average. These counts move charge from anions to cations, so they compare only between sites with like neighbours, and to about 0.03 electron. In our tests an imbalance of under 0.2 electron followed the gradient poorly.", "At Hf and Co, a coarser mesh of k-points may change the gradient by up to a quarter, or by 0.04 × 10²¹ V/m² where it is small.", "The remaining notes are on the crystal's structure and ground state.", "Another structure of this formula, one from Alexandria in space group Immm, lies 70 meV per atom below the crystal."]}, "run_times": {"this_property": ["r²SCAN single point with electric field gradients, 2 runs (10 atoms, spin-polarised): 26 s (1,224 k-points) and 2.5 min (2,520 k-points) on 16 vCPUs.", "r²SCAN single point (10 atoms, 576 k-points, spin-polarised): 19 s on 16 vCPUs (AMD EPYC).", "Together these used 53 vCPU-minutes."]}}